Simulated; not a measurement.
{"formula": "AuIn2Ga2", "space_group": "P4/mbm", "property": "orbital make-up of the electronic states", "method": {"name": "r²SCAN, with Löwdin's projections of the states", "program": "our DFT code", "known_error": "In our tests on 61 crystals, our DFT code and VASP agreed within 0.05 eV on a centre and 1 point on a share nine times in ten, but another choice of orbitals often changes a share by 10 to 60% of itself, and typically moves a centre by 0.1 eV, or by 0.3 for an early metal's d and 0.7 for a metal's p."}, "notes": ["Our DFT code projects the states on free atoms' orbitals, made orthogonal by Löwdin's method, and our own script averages over energy, so counts and shares are approximate.", "A shell's centre is the mean energy of the middle 80% of its filled states, over all its element's atoms, and its marks are the means around their 10% and 90% points. Its count includes its share of the bonds, so a formally empty shell has one too.", "Energies are from the Fermi level, and states are counted down to −12 eV, or −17 for In 5s, In 5p, Ga 4s and Ga 4p. A shell may have gaps between its marks, so its centre is a mean and needn't be a level. Weight in a distant band can pull a mark far out, and the centre too.", "Densities of states are of both spins, and are converged to about 5%, except beside narrow peaks and in dips. Those at the Fermi level are averaged over about 0.1 eV, so beside a steep edge they take in its tail.", "The rest of the states lies in shells that aren't named, such as most elements' outer s, or in no orbital, as between the atoms. Most metals' empty p shells aren't projected on, so their neighbours' counts and shares take in part of that weight.", "These states are calculated without spin–orbit coupling, which would split Au 5d and In 5p."], "structure": {"cell": {"a": 6.705, "c": 4.74}, "sites": [["Au", "2a", 0, 0, 0], ["In", "4h", 0.1762, 0.6762, 0.5], ["Ga", "4g", 0.3637, 0.8637, 0]], "relaxed_in": "r²SCAN", "starting_structure": "a calculated one from the Alexandria database"}, "values": {"filled_shells": {"Au 5d": {"electrons_per_atom": 9.6, "centre_eV": -4.97, "lower_mark_eV": -6.2, "upper_mark_eV": -3.6}, "In 5s": {"electrons_per_atom": 1.3, "centre_eV": -4.34, "lower_mark_eV": -8.7, "upper_mark_eV": -1.0}, "In 5p": {"electrons_per_atom": 1.6, "centre_eV": -4.15, "lower_mark_eV": -8.9, "upper_mark_eV": -0.6}, "Ga 4s": {"electrons_per_atom": 1.2, "centre_eV": -6.05, "lower_mark_eV": -9.7, "upper_mark_eV": -1.5}, "Ga 4p": {"electrons_per_atom": 2.1, "centre_eV": -3.87, "lower_mark_eV": -8.1, "upper_mark_eV": -0.6}}, "states_at_the_fermi_level_per_eV_per_atom": 0.38, "mean_states_per_eV_per_atom_in_ranges_from_the_fermi_level": {"−1.5 to 0 eV": 0.36, "−0.3 to 0 eV": 0.34, "0 to 0.3 eV": 0.38, "0 to 1.5 eV": 0.37}, "shares_at_the_fermi_level_percent": {"Ga 4p": 36, "In 5p": 28, "In 5s": 16, "Ga 4s": 9, "Au 5d": 4, "the rest": 7}, "states_at_the_fermi_level_per_eV_per_atom_of_its_element": {"Au 5d": 0.069, "In 5s": 0.16, "In 5p": 0.27, "Ga 4s": 0.086, "Ga 4p": 0.34}}, "ground_state": {"method": "r²SCAN", "program": "our DFT code", "energy_above_hull_meV_per_atom": 153, "magnetic_order": "none"}, "notes_on_the_results": {"notes": ["Within 1.5 eV of the Fermi level the density of states, per eV and atom and averaged over about 0.1 eV, is highest (0.41) at the upper end of that range. Within 1.5 eV of the Fermi level it is lowest (0.29) at +0.70 eV."]}, "run_times": {"this_property": ["Our DFT code, r²SCAN single point with density of states (10 atoms, 288 k-points, 1,400-point k-mesh for the density of states): 34 s on 16 vCPUs (Intel Xeon)."]}}